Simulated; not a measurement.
{"material": "amorphous Ge₃₃Se₃₇S₃₀", "nominal_atomic_percent": {"Ge": 33.0, "S": 30.0, "Se": 37.0}, "how_its_cells_were_made": "A learned potential (a NEP) cooled 6 melts of about 100 atoms (starting temperature 1200 K) at 0.7 K/ps, under 0.3 GPa, and another, PET-MAD, annealed them. VASP, in r²SCAN+rVV10 without spin, then relaxed each glass's atoms and volume at 0 K. The melts were cooled under a load, which was chosen to bring six trial glasses near their measured densities. So fast a quench leaves more disorder than a real glass has, and the composition may really crystallise or unmix.", "cell": "Number 6 of 6. One cell's values scatter about the glass's.", "atoms_in_the_cell": {"Ge": 33, "S": 30, "Se": 37}, "structure": {"method": "A learned potential's quench, last relaxed in r²SCAN+rVV10 by our DFT code.", "cubic_cell_side_angstrom": 14.301, "positions_angstrom": {"Ge": [[0.86, 2.41, 12.98], [9.64, 6.2, 4.59], [8.25, 12.07, 3.47], [1.88, 11.77, 8.1], [1.27, 4.21, 6.11], [1.23, 7.47, 4.25], [12.03, 1.08, 10.72], [3.14, 2.52, 3.65], [6.98, 8.9, 3.97], [4.9, 11.74, 4.22], [9.31, 14.05, 0.64], [11.32, 9.0, 5.99], [10.42, 3.28, 4.47], [4.12, 5.48, 4.75], [0.16, 9.62, 6.96], [2.79, 8.96, 11.93], [4.55, 2.61, 0.82], [13.36, 9.95, 12.14], [1.21, 3.66, 9.61], [9.72, 9.25, 12.18], [12.54, 7.19, 14.17], [7.02, 5.83, 12.34], [3.62, 8.82, 2.98], [8.44, 14.06, 11.51], [9.57, 1.12, 7.47], [12.54, 3.67, 1.08], [7.25, 2.28, 13.6], [3.34, 5.4, 11.84], [9.94, 11.72, 6.43], [10.43, 5.56, 13.02], [1.57, 0.25, 10.31], [11.44, 12.44, 12.95], [6.1, 9.54, 11.83]], "S": [[10.41, 10.76, 13.89], [14.05, 2.06, 0.57], [14.17, 3.94, 7.83], [1.58, 0.35, 12.56], [12.29, 6.4, 12.11], [11.32, 0.11, 14.04], [3.08, 10.96, 3.19], [5.27, 1.36, 13.31], [8.74, 9.91, 3.13], [3.44, 7.73, 5.06], [9.25, 1.55, 5.24], [13.63, 12.11, 12.65], [11.68, 11.06, 5.16], [6.72, 7.86, 13.22], [1.87, 7.77, 2.1], [1.43, 2.22, 5.09], [3.04, 10.42, 13.61], [5.07, 2.43, 4.87], [5.8, 10.08, 5.43], [0.06, 5.73, 4.93], [2.05, 5.69, 10.04], [9.0, 5.53, 11.31], [2.3, 9.59, 7.68], [8.1, 12.65, 5.6], [10.91, 3.5, 13.82], [3.07, 1.13, 1.93], [13.62, 9.09, 14.24], [8.55, 1.99, 11.79], [3.08, 7.12, 13.2], [4.42, 9.03, 10.42]], "Se": [[7.19, 13.45, 9.53], [7.75, 12.97, 13.5], [3.31, 5.01, 6.93], [5.11, 11.19, 13.26], [13.84, 3.41, 11.3], [9.43, 9.58, 7.33], [7.53, 7.06, 5.37], [0.75, 9.04, 10.76], [5.67, 8.23, 2.07], [2.92, 2.07, 9.52], [6.18, 4.32, 4.48], [2.92, 4.75, 2.86], [10.17, 12.99, 2.54], [13.86, 0.28, 9.14], [10.93, 13.49, 7.58], [11.23, 7.77, 3.94], [2.1, 13.1, 6.15], [12.28, 2.5, 3.2], [10.91, 2.46, 8.88], [0.19, 9.55, 4.56], [10.21, 7.15, 0.48], [5.44, 5.01, 10.79], [8.23, 1.68, 1.41], [7.29, 1.1, 8.23], [6.21, 12.74, 2.52], [10.53, 13.06, 10.8], [11.62, 9.71, 10.61], [2.91, 12.58, 10.06], [7.88, 10.49, 10.71], [10.6, 4.84, 6.28], [12.87, 7.99, 7.52], [2.6, 3.92, 13.64], [13.71, 5.71, 1.3], [7.08, 4.59, 0.02], [9.28, 4.62, 2.89], [4.37, 13.46, 5.79], [13.83, 11.7, 7.89]]}}, "density": {"method": "The volume that VASP's r²SCAN+rVV10 gave after the learned potential's quench.", "known_error": "It was about 4% under the measured density in 32 chalcogenide glasses and films.", "g_per_cm3": 3.57}, "thermal_conductivity": {"method": "Calculated by the harmonic theory of Allen and Feldman, in r²SCAN+rVV10 without spin, by our plane-wave PAW DFT code. That relaxed the cell's atoms again at its volume, to 0.003 eV/Å, and found its force constants by perturbation theory, at 300 eV and Γ. They were interpolated to 4×4×4 wavevectors, with the long-ranged forces of the Born charges. A mode's diffusivity sums its couplings to the others by the heat flux, and we gave that sum's delta function a Gaussian's standard deviation of 0.51 meV, which is four spacings of the lower half of the modes. The modes have Bose–Einstein statistics, and the structure is frozen at every temperature. Anharmonicity, the long free paths of sound waves, any electrons' heat and a film's interfaces are left out.", "known_error": "It usually reads low, and it failed its check on changes. For about 35 chalcogenide glasses and films at room temperature, it gave a median of about 0.75 of the measured value, and 0.6 to 1.15 for eight in ten. Most bulk selenides read about 0.7, as did Ge₂Sb₂Te₅, the best-measured film, while one laboratory's films and two Te-rich glasses mostly read high. It followed the changes among bulk Ge–Ga–Se glasses, but among like tellurides it did worse than assuming none. Other temperatures are unchecked, and many such glasses soften or crystallise below 600 K.", "at_300_k_w_per_m_k": 0.17, "along_x_y_and_z_at_300_k_w_per_m_k": [0.178, 0.19, 0.142], "by_temperature_w_per_m_k": {"100 K": 0.145, "150 K": 0.158, "200 K": 0.164, "250 K": 0.168, "300 K": 0.17, "400 K": 0.172, "500 K": 0.173, "600 K": 0.174}}, "dielectric_response": {"method": "Perturbation theory in r²SCAN+rVV10 by our DFT code, on one shifted k-point, with the ions' part from the harmonic modes at Γ. One soft mode can dominate that part in a cell.", "known_error": "These weren't checked against measurements, and defect levels in a quenched cell's gap can inflate them. In 99 chalcogenide cells the electronic constant was a median 6% above that of a method in VASP, and the static one 9%.", "electronic_dielectric_constant": 5.51, "static_dielectric_constant": 7.78, "mean_born_charges_e": {"Ge": 2.44, "S": -1.4, "Se": -1.04}}, "run_times": ["r²SCAN+rVV10 relaxation, perturbation theory with a field and Allen–Feldman sums in our DFT code (100 atoms): 838 s on 16 vCPUs (AMD EPYC)."]}